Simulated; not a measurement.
{"material": "amorphous Ga₀.₇La₀.₃O₁.₂₉N₀.₁₄ on GaN", "family": "amorphous insulators on GaN and silicon carbide", "design": {"channel": "GaN", "host": "Ga", "guest": "La", "share": 0.3, "nitrogen": 0.1}, "what": "one periodic stack of amorphous Ga₀.₇La₀.₃O₁.₂₉N₀.₁₄ and GaN(0001), with two interfaces", "formula": "Ga155La15H18N128O72", "method": "Quenched from the melt with the learned potential PET-MAD, and partly relaxed in r²SCAN with the channel's inner planes held. The barriers use this stack's line-up, HSE06 edges for the channel, and dielectric-dependent PBE0 edges for the vibrating glass. The channel is two mirrored halves, whose backs are capped with hydrogen and face each other across a gap.", "check_against_measurements": {"summary": "Barriers for holes were compared with 18 photoemission values from three groups, mostly of simple oxides on GaN. A change of insulator within one group's values was 0.63 eV off, against 1.03 eV for predicting no change, but among the metal oxides alone it was hardly better than predicting no change. Barriers for electrons failed the same check (1.6 eV off, no better than no change), and oxynitrides, the interface's own dipole and the other properties are unchecked.", "properties": {"barrier for holes": {"bar": "missed, with an error in a change of 0.63 eV, where 0.5 was allowed and predicting no change gives 1.03", "least_change_taken_as_resolved": "0.65 eV"}}, "failed": {"barrier for electrons": "an error in a change of 1.63 eV, against a bar of 0.50 and 1.60 for predicting no change"}}, "known_limit": "Against 12 measured cases on GaN and SiC, ten of this method's conduction edges were within about 0.8 eV, as often high as low. MgO's was about 3 eV too low, and that of an oxide of Al and Ti 1.5 eV too high. So a change in the barrier for electrons between insulators was no better than predicting none.", "caveats": ["By our own rule, a cell is partly crystallised if its cations' strongest Bragg peak is over half a perfect crystal's. Glassy ones have 0.15 to 0.4 of it, and some lie between.", "The hybrid's gaps of these glasses can miss those of real films by about 2 eV either way. Silica's is 9.9 eV against a measured 8.9 (Afanas'ev and Stesmans, 2000), and MgO's barriers on GaN are 2.3 eV for holes and 0.1 for electrons, against a measured 1.2 and 2.8 (Supardan and colleagues, 2019)."], "against_photoemission": "This very pair wasn't compared. In the check's Ga₂O₃ on GaN, the insulator's conduction edge over the channel's valence edge is 0.38 eV below one group's measured value, and the barrier for holes is within 0.1 eV of one group's measured value. Nitrogen moves the valence edge, and this design may miss by another amount.", "quench_ps": 13.8, "partly_crystallised": false, "strongest_bragg_peak_of_the_cations": 0.174, "barriers_ev": {"electrons": 1.137, "holes": 0.364}, "r2scan_gap_at_one_k_point_ev": 2.203, "largest_force_left_ev_angstrom": 0.084, "structure_from_learned_potential": {"lattice_angstrom": [[9.567, 5.524, 0.0], [-9.567, 5.524, 0.0], [0.0, 0.0, 47.707]], "sites_fractional": [["Ga", 0.9962, 0.4918, 0.5907], ["Ga", 0.1683, 0.8274, 0.5874], ["Ga", 0.0007, 0.9974, 0.5876], ["Ga", 0.1705, 0.3298, 0.5901], ["Ga", 0.3321, 0.6613, 0.5887], ["Ga", 0.3316, 0.1611, 0.5867], ["Ga", 0.4999, 0.4985, 0.5848], ["Ga", 0.6673, 0.8314, 0.5853], ["Ga", 0.5015, 0.9959, 0.588], ["Ga", 0.6672, 0.3304, 0.5873], ["Ga", 0.8329, 0.6632, 0.5854], ["Ga", 0.8387, 0.164, 0.5883], ["N", 0.1626, 0.6581, 0.5752], ["N", 0.3344, 0.9953, 0.5743], ["N", 0.1664, 0.1632, 0.5742], ["N", 0.3323, 0.4963, 0.5744], ["N", 0.4977, 0.8288, 0.5745], ["N", 0.5, 0.3293, 0.5742], ["N", 0.6675, 0.664, 0.573], ["N", 0.8358, 0.9979, 0.574], ["N", 0.6693, 0.1639, 0.5755], ["N", 0.8343, 0.4961, 0.5749], ["N", 0.0017, 0.8307, 0.5745], ["N", 0.0035, 0.3319, 0.5754], ["Ga", 0.1657, 0.6648, 0.5341], ["Ga", 0.3335, 0.9993, 0.5335], ["Ga", 0.1665, 0.1669, 0.5336], ["Ga", 0.332, 0.4993, 0.5336], ["Ga", 0.4988, 0.8325, 0.5335], ["Ga", 0.5, 0.3324, 0.5332], ["Ga", 0.6669, 0.6665, 0.5325], ["Ga", 0.8343, 0.0005, 0.5332], ["Ga", 0.6672, 0.166, 0.5339], ["Ga", 0.8344, 0.4992, 0.5336], ["Ga", 0.0009, 0.8338, 0.5334], ["Ga", 0.001, 0.3338, 0.5344], ["N", 0.0, 0.5, 0.5203], ["N", 0.1667, 0.8333, 0.5203], ["N", 0.0, 0.0, 0.5203], ["N", 0.1667, 0.3333, 0.5203], ["N", 0.3333, 0.6667, 0.5203], ["N", 0.3333, 0.1667, 0.5203], ["N", 0.5, 0.5, 0.5203], ["N", 0.6667, 0.8333, 0.5203], ["N", 0.5, 0.0, 0.5203], ["N", 0.6667, 0.3333, 0.5203], ["N", 0.8333, 0.6667, 0.5203], ["N", 0.8333, 0.1667, 0.5203], ["Ga", 0.0, 0.5, 0.4792], ["Ga", 0.1667, 0.8333, 0.4792], ["Ga", 0.0, 0.0, 0.4792], ["Ga", 0.1667, 0.3333, 0.4792], ["Ga", 0.3333, 0.6667, 0.4792], ["Ga", 0.3333, 0.1667, 0.4792], ["Ga", 0.5, 0.5, 0.4792], ["Ga", 0.6667, 0.8333, 0.4792], ["Ga", 0.5, 0.0, 0.4792], ["Ga", 0.6667, 0.3333, 0.4792], ["Ga", 0.8333, 0.6667, 0.4792], ["Ga", 0.8333, 0.1667, 0.4792], ["N", 0.1667, 0.6667, 0.4658], ["N", 0.3333, 1.0, 0.4658], ["N", 0.1667, 0.1667, 0.4658], ["N", 0.3333, 0.5, 0.4658], ["N", 0.5, 0.8333, 0.4658], ["N", 0.5, 0.3333, 0.4658], ["N", 0.6667, 0.6667, 0.4658], ["N", 0.8333, 1.0, 0.4658], ["N", 0.6667, 0.1667, 0.4658], ["N", 0.8333, 0.5, 0.4658], ["N", 0.0, 0.8333, 0.4658], ["N", 1.0, 0.3333, 0.4658], ["Ga", 0.1667, 0.6667, 0.4248], ["Ga", 0.3333, 1.0, 0.4248], ["Ga", 0.1667, 0.1667, 0.4248], ["Ga", 0.3333, 0.5, 0.4248], ["Ga", 0.5, 0.8333, 0.4248], ["Ga", 0.5, 0.3333, 0.4248], ["Ga", 0.6667, 0.6667, 0.4248], ["Ga", 0.8333, 1.0, 0.4248], ["Ga", 0.6667, 0.1667, 0.4248], ["Ga", 0.8333, 0.5, 0.4248], ["Ga", 0.0, 0.8333, 0.4248], ["Ga", 1.0, 0.3333, 0.4248], ["N", 0.0, 0.5, 0.4114], ["N", 0.1667, 0.8333, 0.4114], ["N", 0.0, 0.0, 0.4114], ["N", 0.1667, 0.3333, 0.4114], ["N", 0.3333, 0.6667, 0.4114], ["N", 0.3333, 0.1667, 0.4114], ["N", 0.5, 0.5, 0.4114], ["N", 0.6667, 0.8333, 0.4114], ["N", 0.5, 0.0, 0.4114], ["N", 0.6667, 0.3333, 0.4114], ["N", 0.8333, 0.6667, 0.4114], ["N", 0.8333, 0.1667, 0.4114], ["Ga", 0.0, 0.5, 0.3704], ["Ga", 0.1667, 0.8333, 0.3704], ["Ga", 0.0, 0.0, 0.3704], ["Ga", 0.1667, 0.3333, 0.3704], ["Ga", 0.3333, 0.6667, 0.3704], ["Ga", 0.3333, 0.1667, 0.3704], ["Ga", 0.5, 0.5, 0.3704], ["Ga", 0.6667, 0.8333, 0.3704], ["Ga", 0.5, 0.0, 0.3704], ["Ga", 0.6667, 0.3333, 0.3704], ["Ga", 0.8333, 0.6667, 0.3704], ["Ga", 0.8333, 0.1667, 0.3704], ["N", 0.1667, 0.6667, 0.3569], ["N", 0.3333, 1.0, 0.3569], ["N", 0.1667, 0.1667, 0.3569], ["N", 0.3333, 0.5, 0.3569], ["N", 0.5, 0.8333, 0.3569], ["N", 0.5, 0.3333, 0.3569], ["N", 0.6667, 0.6667, 0.3569], ["N", 0.8333, 1.0, 0.3569], ["N", 0.6667, 0.1667, 0.3569], ["N", 0.8333, 0.5, 0.3569], ["N", 0.0, 0.8333, 0.3569], ["N", 1.0, 0.3333, 0.3569], ["H", 0.3333, 1.0, 0.3356], ["H", 0.1667, 0.1667, 0.3356], ["H", 0.3333, 0.5, 0.3356], ["H", 0.5, 0.8333, 0.3356], ["H", 0.6667, 0.6667, 0.3356], ["H", 0.6667, 0.1667, 0.3356], ["H", 0.8333, 0.5, 0.3356], ["H", 0.0, 0.8333, 0.3356], ["H", 1.0, 0.3333, 0.3356], ["Ga", 0.9988, 0.4947, 0.0015], ["Ga", 0.1643, 0.8313, 0.0013], ["Ga", 0.9962, 0.0008, 0.9982], ["Ga", 0.1644, 0.3333, 0.9999], ["Ga", 0.3318, 0.6688, 0.0005], ["Ga", 0.3318, 0.1652, 0.9982], ["Ga", 0.4995, 0.5011, 0.0012], ["Ga", 0.6691, 0.8353, 0.002], ["Ga", 0.4985, 0.9992, 0.0023], ["Ga", 0.6653, 0.3341, 0.0033], ["Ga", 0.8328, 0.6645, 0.9998], ["Ga", 0.8313, 0.1653, 0.9997], ["N", 0.1657, 0.6649, 0.0142], ["N", 0.3304, 0.9994, 0.0135], ["N", 0.1654, 0.1655, 0.0128], ["N", 0.3323, 0.5017, 0.0128], ["N", 0.4991, 0.8326, 0.0142], ["N", 0.4955, 0.3325, 0.0135], ["N", 0.6685, 0.6659, 0.014], ["N", 0.834, 0.002, 0.0138], ["N", 0.6654, 0.1663, 0.0142], ["N", 0.8339, 0.5004, 0.0144], ["N", 0.9972, 0.8338, 0.0122], ["N", 0.9975, 0.3288, 0.0139], ["Ga", 0.1669, 0.6664, 0.0549], ["Ga", 0.3328, 0.0006, 0.0545], ["Ga", 0.1665, 0.1662, 0.0537], ["Ga", 0.3329, 0.5001, 0.0543], ["Ga", 0.4998, 0.833, 0.055], ["Ga", 0.4984, 0.3327, 0.0546], ["Ga", 0.6674, 0.6665, 0.0548], ["Ga", 0.8344, 0.0009, 0.0545], ["Ga", 0.6672, 0.1664, 0.055], ["Ga", 0.834, 0.5008, 0.055], ["Ga", 0.9994, 0.8339, 0.054], ["Ga", 0.9997, 0.3323, 0.0546], ["N", 0.0, 0.5, 0.0679], ["N", 0.1667, 0.8333, 0.0679], ["N", 0.0, 0.0, 0.0679], ["N", 0.1667, 0.3333, 0.0679], ["N", 0.3333, 0.6667, 0.0679], ["N", 0.3333, 0.1667, 0.0679], ["N", 0.5, 0.5, 0.0679], ["N", 0.6667, 0.8333, 0.0679], ["N", 0.5, 0.0, 0.0679], ["N", 0.6667, 0.3333, 0.0679], ["N", 0.8333, 0.6667, 0.0679], ["N", 0.8333, 0.1667, 0.0679], ["Ga", 0.0, 0.5, 0.1089], ["Ga", 0.1667, 0.8333, 0.1089], ["Ga", 0.0, 0.0, 0.1089], ["Ga", 0.1667, 0.3333, 0.1089], ["Ga", 0.3333, 0.6667, 0.1089], ["Ga", 0.3333, 0.1667, 0.1089], ["Ga", 0.5, 0.5, 0.1089], ["Ga", 0.6667, 0.8333, 0.1089], ["Ga", 0.5, 0.0, 0.1089], ["Ga", 0.6667, 0.3333, 0.1089], ["Ga", 0.8333, 0.6667, 0.1089], ["Ga", 0.8333, 0.1667, 0.1089], ["N", 0.1667, 0.6667, 0.1223], ["N", 0.3333, 1.0, 0.1223], ["N", 0.1667, 0.1667, 0.1223], ["N", 0.3333, 0.5, 0.1223], ["N", 0.5, 0.8333, 0.1223], ["N", 0.5, 0.3333, 0.1223], ["N", 0.6667, 0.6667, 0.1223], ["N", 0.8333, 1.0, 0.1223], ["N", 0.6667, 0.1667, 0.1223], ["N", 0.8333, 0.5, 0.1223], ["N", 0.0, 0.8333, 0.1223], ["N", 1.0, 0.3333, 0.1223], ["Ga", 0.1667, 0.6667, 0.1633], ["Ga", 0.3333, 1.0, 0.1633], ["Ga", 0.1667, 0.1667, 0.1633], ["Ga", 0.3333, 0.5, 0.1633], ["Ga", 0.5, 0.8333, 0.1633], ["Ga", 0.5, 0.3333, 0.1633], ["Ga", 0.6667, 0.6667, 0.1633], ["Ga", 0.8333, 1.0, 0.1633], ["Ga", 0.6667, 0.1667, 0.1633], ["Ga", 0.8333, 0.5, 0.1633], ["Ga", 0.0, 0.8333, 0.1633], ["Ga", 1.0, 0.3333, 0.1633], ["N", 0.0, 0.5, 0.1767], ["N", 0.1667, 0.8333, 0.1767], ["N", 0.0, 0.0, 0.1767], ["N", 0.1667, 0.3333, 0.1767], ["N", 0.3333, 0.6667, 0.1767], ["N", 0.3333, 0.1667, 0.1767], ["N", 0.5, 0.5, 0.1767], ["N", 0.6667, 0.8333, 0.1767], ["N", 0.5, 0.0, 0.1767], ["N", 0.6667, 0.3333, 0.1767], ["N", 0.8333, 0.6667, 0.1767], ["N", 0.8333, 0.1667, 0.1767], ["Ga", 0.0, 0.5, 0.2178], ["Ga", 0.1667, 0.8333, 0.2178], ["Ga", 0.0, 0.0, 0.2178], ["Ga", 0.1667, 0.3333, 0.2178], ["Ga", 0.3333, 0.6667, 0.2178], ["Ga", 0.3333, 0.1667, 0.2178], ["Ga", 0.5, 0.5, 0.2178], ["Ga", 0.6667, 0.8333, 0.2178], ["Ga", 0.5, 0.0, 0.2178], ["Ga", 0.6667, 0.3333, 0.2178], ["Ga", 0.8333, 0.6667, 0.2178], ["Ga", 0.8333, 0.1667, 0.2178], ["N", 0.1667, 0.6667, 0.2312], ["N", 0.3333, 1.0, 0.2312], ["N", 0.1667, 0.1667, 0.2312], ["N", 0.3333, 0.5, 0.2312], ["N", 0.5, 0.8333, 0.2312], ["N", 0.5, 0.3333, 0.2312], ["N", 0.6667, 0.6667, 0.2312], ["N", 0.8333, 1.0, 0.2312], ["N", 0.6667, 0.1667, 0.2312], ["N", 0.8333, 0.5, 0.2312], ["N", 0.0, 0.8333, 0.2312], ["N", 1.0, 0.3333, 0.2312], ["H", 0.3333, 1.0, 0.2526], ["H", 0.1667, 0.1667, 0.2526], ["H", 0.3333, 0.5, 0.2526], ["H", 0.5, 0.8333, 0.2526], ["H", 0.6667, 0.6667, 0.2526], ["H", 0.6667, 0.1667, 0.2526], ["H", 0.8333, 0.5, 0.2526], ["H", 0.0, 0.8333, 0.2526], ["H", 1.0, 0.3333, 0.2526], ["N", 0.9867, 0.477, 0.6327], ["La", 0.7921, 0.9824, 0.9243], ["N", 0.1693, 0.8229, 0.6283], ["Ga", 0.4856, 0.2645, 0.754], ["O", 0.6675, 0.0024, 0.87], ["O", 0.659, 0.3477, 0.6268], ["O", 0.5945, 0.4508, 0.8209], ["O", 0.2403, 0.1398, 0.8023], ["Ga", 0.1623, 0.1702, 0.9486], ["O", 0.8148, 0.512, 0.7454], ["O", 0.1654, 0.8464, 0.7215], ["O", 0.1871, 0.0029, 0.8758], ["Ga", 0.489, 0.934, 0.8548], ["O", 0.1153, 0.2165, 0.8573], ["Ga", 0.5664, 0.0347, 0.7777], ["La", 0.3695, 0.7589, 0.7203], ["O", 0.9182, 0.6144, 0.8562], ["La", 0.6738, 0.9865, 0.6568], ["O", 0.8705, 0.0638, 0.7091], ["O", 0.3191, 0.9001, 0.9119], ["O", 0.9703, 0.0494, 0.766], ["O", 0.5878, 0.6776, 0.8582], ["O", 0.831, 0.6779, 0.6252], ["O", 0.8367, 0.6352, 0.9598], ["O", 0.4938, 0.0062, 0.963], ["Ga", 0.9008, 0.4607, 0.8384], ["O", 0.4995, 0.4333, 0.7587], ["Ga", 0.6607, 0.4865, 0.9465], ["O", 0.0039, 0.4904, 0.9633], ["O", 0.572, 0.9617, 0.7011], ["O", 0.467, 0.0811, 0.8632], ["Ga", 0.1113, 0.4072, 0.7548], ["O", 0.8936, 0.2216, 0.9016], ["O", 0.4257, 0.3098, 0.8681], ["O", 0.0445, 0.6091, 0.9124], ["O", 0.6878, 0.7489, 0.8001], ["N", 0.3372, 0.1603, 0.6272], ["Ga", 0.8037, 0.3992, 0.6533], ["Ga", 0.1474, 0.942, 0.692], ["O", 0.0902, 0.8631, 0.7767], ["Ga", 0.1329, 0.9516, 0.8121], ["O", 0.6179, 0.4425, 0.9113], ["O", 0.803, 0.1577, 0.9612], ["Ga", 0.1609, 0.6539, 0.6428], ["La", 0.474, 0.2144, 0.827], ["La", 0.3956, 0.1449, 0.9049], ["O", 0.4946, 0.9907, 0.6273], ["Ga", 0.3378, 0.8499, 0.946], ["O", 0.4174, 0.5868, 0.7126], ["Ga", 0.4932, 0.3354, 0.6383], ["La", 0.704, 0.1794, 0.716], ["O", 0.524, 0.2515, 0.7163], ["Ga", 0.67, 0.6724, 0.6392], ["O", 0.6115, 0.678, 0.6735], ["Ga", 0.2421, 0.9435, 0.7541], ["O", 0.6716, 0.8318, 0.9639], ["O", 0.148, 0.3287, 0.7874], ["La", 0.9937, 0.603, 0.7096], ["Ga", 0.8847, 0.1465, 0.7801], ["O", 0.7532, 0.228, 0.6707], ["O", 0.7751, 0.7646, 0.7392], ["Ga", 0.0086, 0.3148, 0.6436], ["O", 0.9941, 0.793, 0.6773], ["Ga", 0.0592, 0.1955, 0.7029], ["La", 0.6796, 0.5303, 0.8677], ["Ga", 0.5151, 0.6837, 0.9484], ["O", 0.2986, 0.4473, 0.8359], ["Ga", 0.7359, 0.1893, 0.8815], ["O", 0.5256, 0.954, 0.8144], ["O", 0.2392, 0.8747, 0.825], ["Ga", 0.2915, 0.3578, 0.8708], ["Ga", 0.3713, 0.1978, 0.6935], ["O", 0.622, 0.165, 0.9125], ["Ga", 0.2583, 0.5933, 0.8377], ["O", 0.7151, 0.0179, 0.7617], ["O", 0.2108, 0.657, 0.6799], ["O", 0.1524, 0.2835, 0.7358], ["O", 0.5595, 0.7593, 0.9139], ["La", 0.4794, 0.5509, 0.7992], ["Ga", 0.9998, 0.8176, 0.6396], ["O", 0.1486, 0.5696, 0.7403], ["O", 0.8884, 0.9347, 0.8859], ["Ga", 0.3396, 0.9945, 0.6401], ["O", 0.0672, 0.4539, 0.8405], ["O", 0.3087, 0.6504, 0.8011], ["Ga", 0.1683, 0.1795, 0.7684], ["O", 0.9923, 0.02, 0.9595], ["O", 0.791, 0.4965, 0.6828], ["N", 0.3532, 0.7438, 0.8628], ["O", 0.9086, 0.3027, 0.7592], ["O", 0.6711, 0.8245, 0.6234], ["La", 0.6223, 0.554, 0.7136], ["Ga", 0.823, 0.944, 0.7394], ["La", 0.3389, 0.5192, 0.6671], ["O", 0.3385, 0.0202, 0.6787], ["O", 0.3555, 0.6941, 0.9602], ["O", 0.1616, 0.3293, 0.9613], ["O", 0.5156, 0.5054, 0.6242], ["Ga", 0.0871, 0.3011, 0.8262], ["O", 0.2892, 0.1313, 0.7475], ["Ga", 0.005, 0.6427, 0.9471], ["O", 0.1623, 0.8035, 0.9626], ["La", 0.1441, 0.78, 0.8756], ["La", 0.7732, 0.9045, 0.8386], ["O", 0.1699, 0.1977, 0.9104], ["La", 0.0806, 0.4089, 0.9221], ["Ga", 0.3342, 0.8252, 0.7999], ["O", 0.3066, 0.4961, 0.8946], ["O", 0.5246, 0.5279, 0.9618], ["O", 0.8557, 0.1591, 0.6267], ["O", 0.4508, 0.3655, 0.674], ["Ga", 0.4551, 0.6731, 0.8828], ["O", 0.7422, 0.3136, 0.8547], ["N", 0.6097, 0.2234, 0.7747], ["Ga", 0.069, 0.0676, 0.8818], ["O", 0.9006, 0.1606, 0.8175], ["O", 0.9566, 0.875, 0.8247], ["Ga", 0.1709, 0.1555, 0.6433], ["O", 0.3115, 0.6442, 0.6271], ["La", 0.8532, 0.6991, 0.7854], ["Ga", 0.7946, 0.3823, 0.7723], ["O", 0.8826, 0.4961, 0.8015], ["N", 0.1719, 0.3162, 0.6299], ["O", 0.6529, 0.3293, 0.9643], ["N", 0.1694, 0.1242, 0.6853], ["O", 0.3166, 0.1612, 0.9595], ["O", 0.0601, 0.3344, 0.6816], ["N", 0.3856, 0.9076, 0.7638], ["Ga", 0.6546, 0.174, 0.9494], ["O", 0.0196, 0.9886, 0.6274]]}, "structure_after_r2scan": {"lattice_angstrom": [[9.567, 5.524, 0.0], [-9.567, 5.524, 0.0], [0.0, 0.0, 47.707]], "sites_fractional": [["Ga", 0.9978, 0.4951, 0.5908], ["Ga", 0.1698, 0.8307, 0.5877], ["Ga", 0.0023, 0.0005, 0.5877], ["Ga", 0.1717, 0.3326, 0.5901], ["Ga", 0.3333, 0.664, 0.589], ["Ga", 0.333, 0.1644, 0.5871], ["Ga", 0.5013, 0.5018, 0.585], ["Ga", 0.6687, 0.8348, 0.5857], ["Ga", 0.5028, 0.9985, 0.5887], ["Ga", 0.6683, 0.3332, 0.5878], ["Ga", 0.834, 0.6662, 0.5858], ["Ga", 0.8404, 0.1671, 0.5886], ["N", 0.1643, 0.6615, 0.5752], ["N", 0.3362, 0.9985, 0.5745], ["N", 0.1677, 0.1657, 0.5742], ["N", 0.3339, 0.4995, 0.5744], ["N", 0.4989, 0.8317, 0.5746], ["N", 0.5015, 0.3324, 0.5742], ["N", 0.669, 0.6672, 0.5731], ["N", 0.8374, 0.0009, 0.574], ["N", 0.6705, 0.1666, 0.5757], ["N", 0.8352, 0.4989, 0.575], ["N", 0.0029, 0.8334, 0.5745], ["N", 0.0048, 0.3349, 0.5753], ["Ga", 0.1658, 0.6651, 0.5343], ["Ga", 0.3338, 0.9996, 0.5337], ["Ga", 0.1666, 0.1671, 0.5337], ["Ga", 0.3321, 0.4996, 0.5338], ["Ga", 0.4988, 0.8328, 0.5338], ["Ga", 0.5002, 0.3328, 0.5334], ["Ga", 0.667, 0.6668, 0.5327], ["Ga", 0.8345, 0.0008, 0.5335], ["Ga", 0.6673, 0.1663, 0.5343], ["Ga", 0.8344, 0.4995, 0.5339], ["Ga", 0.001, 0.834, 0.5336], ["Ga", 0.0012, 0.3341, 0.5345], ["N", 0.0, 0.5, 0.5203], ["N", 0.1667, 0.8333, 0.5203], ["N", 0.0, 0.0, 0.5203], ["N", 0.1667, 0.3333, 0.5203], ["N", 0.3333, 0.6667, 0.5203], ["N", 0.3333, 0.1667, 0.5203], ["N", 0.5, 0.5, 0.5203], ["N", 0.6667, 0.8333, 0.5203], ["N", 0.5, 0.0, 0.5203], ["N", 0.6667, 0.3333, 0.5203], ["N", 0.8333, 0.6667, 0.5203], ["N", 0.8333, 0.1667, 0.5203], ["Ga", 0.0, 0.5, 0.4792], ["Ga", 0.1667, 0.8333, 0.4792], ["Ga", 0.0, 0.0, 0.4792], ["Ga", 0.1667, 0.3333, 0.4792], ["Ga", 0.3333, 0.6667, 0.4792], ["Ga", 0.3333, 0.1667, 0.4792], ["Ga", 0.5, 0.5, 0.4792], ["Ga", 0.6667, 0.8333, 0.4792], ["Ga", 0.5, 0.0, 0.4792], ["Ga", 0.6667, 0.3333, 0.4792], ["Ga", 0.8333, 0.6667, 0.4792], ["Ga", 0.8333, 0.1667, 0.4792], ["N", 0.1667, 0.6667, 0.4658], ["N", 0.3333, 1.0, 0.4658], ["N", 0.1667, 0.1667, 0.4658], ["N", 0.3333, 0.5, 0.4658], ["N", 0.5, 0.8333, 0.4658], ["N", 0.5, 0.3333, 0.4658], ["N", 0.6667, 0.6667, 0.4658], ["N", 0.8333, 1.0, 0.4658], ["N", 0.6667, 0.1667, 0.4658], ["N", 0.8333, 0.5, 0.4658], ["N", 0.0, 0.8333, 0.4658], ["N", 1.0, 0.3333, 0.4658], ["Ga", 0.1667, 0.6667, 0.4248], ["Ga", 0.3333, 1.0, 0.4248], ["Ga", 0.1667, 0.1667, 0.4248], ["Ga", 0.3333, 0.5, 0.4248], ["Ga", 0.5, 0.8333, 0.4248], ["Ga", 0.5, 0.3333, 0.4248], ["Ga", 0.6667, 0.6667, 0.4248], ["Ga", 0.8333, 1.0, 0.4248], ["Ga", 0.6667, 0.1667, 0.4248], ["Ga", 0.8333, 0.5, 0.4248], ["Ga", 0.0, 0.8333, 0.4248], ["Ga", 1.0, 0.3333, 0.4248], ["N", 0.0, 0.5, 0.4114], ["N", 0.1667, 0.8333, 0.4114], ["N", 0.0, 0.0, 0.4114], ["N", 0.1667, 0.3333, 0.4114], ["N", 0.3333, 0.6667, 0.4114], ["N", 0.3333, 0.1667, 0.4114], ["N", 0.5, 0.5, 0.4114], ["N", 0.6667, 0.8333, 0.4114], ["N", 0.5, 0.0, 0.4114], ["N", 0.6667, 0.3333, 0.4114], ["N", 0.8333, 0.6667, 0.4114], ["N", 0.8333, 0.1667, 0.4114], ["Ga", 0.0, 0.5, 0.3704], ["Ga", 0.1667, 0.8333, 0.3704], ["Ga", 0.0, 0.0, 0.3704], ["Ga", 0.1667, 0.3333, 0.3704], ["Ga", 0.3333, 0.6667, 0.3704], ["Ga", 0.3333, 0.1667, 0.3704], ["Ga", 0.5, 0.5, 0.3704], ["Ga", 0.6667, 0.8333, 0.3704], ["Ga", 0.5, 0.0, 0.3704], ["Ga", 0.6667, 0.3333, 0.3704], ["Ga", 0.8333, 0.6667, 0.3704], ["Ga", 0.8333, 0.1667, 0.3704], ["N", 0.1667, 0.6667, 0.3569], ["N", 0.3333, 1.0, 0.3569], ["N", 0.1667, 0.1667, 0.3569], ["N", 0.3333, 0.5, 0.3569], ["N", 0.5, 0.8333, 0.3569], ["N", 0.5, 0.3333, 0.3569], ["N", 0.6667, 0.6667, 0.3569], ["N", 0.8333, 1.0, 0.3569], ["N", 0.6667, 0.1667, 0.3569], ["N", 0.8333, 0.5, 0.3569], ["N", 0.0, 0.8333, 0.3569], ["N", 1.0, 0.3333, 0.3569], ["H", 0.3333, 1.0, 0.3356], ["H", 0.1667, 0.1667, 0.3356], ["H", 0.3333, 0.5, 0.3356], ["H", 0.5, 0.8333, 0.3356], ["H", 0.6667, 0.6667, 0.3356], ["H", 0.6667, 0.1667, 0.3356], ["H", 0.8333, 0.5, 0.3356], ["H", 0.0, 0.8333, 0.3356], ["H", 1.0, 0.3333, 0.3356], ["Ga", 0.9981, 0.4956, 0.0012], ["Ga", 0.1637, 0.8326, 0.0012], ["Ga", 0.9955, 0.0022, 0.9978], ["Ga", 0.1638, 0.3346, 0.9997], ["Ga", 0.3312, 0.6701, 0.0001], ["Ga", 0.3307, 0.1664, 0.9979], ["Ga", 0.4988, 0.5024, 0.0006], ["Ga", 0.6688, 0.8366, 0.0013], ["Ga", 0.4981, 0.0001, 0.002], ["Ga", 0.6648, 0.3352, 0.0031], ["Ga", 0.8324, 0.6657, 0.9996], ["Ga", 0.8305, 0.1662, 0.9994], ["N", 0.1653, 0.6659, 0.0142], ["N", 0.3301, 0.0008, 0.0134], ["N", 0.1648, 0.1667, 0.0128], ["N", 0.3322, 0.5032, 0.0127], ["N", 0.499, 0.8337, 0.0141], ["N", 0.4949, 0.3339, 0.0134], ["N", 0.6681, 0.6671, 0.0138], ["N", 0.8334, 0.0029, 0.0137], ["N", 0.6648, 0.1674, 0.0143], ["N", 0.8335, 0.5016, 0.0143], ["N", 0.9967, 0.8349, 0.0122], ["N", 0.9968, 0.3298, 0.0139], ["Ga", 0.1669, 0.6665, 0.0547], ["Ga", 0.3328, 0.0007, 0.0543], ["Ga", 0.1663, 0.1663, 0.0535], ["Ga", 0.3329, 0.5003, 0.0541], ["Ga", 0.4998, 0.8331, 0.0547], ["Ga", 0.4981, 0.3328, 0.0544], ["Ga", 0.6674, 0.6667, 0.0545], ["Ga", 0.8342, 0.001, 0.0542], ["Ga", 0.6671, 0.1665, 0.0548], ["Ga", 0.834, 0.5009, 0.0548], ["Ga", 0.9991, 0.834, 0.0538], ["Ga", 0.9995, 0.3323, 0.0544], ["N", 0.0, 0.5, 0.0679], ["N", 0.1667, 0.8333, 0.0679], ["N", 0.0, 0.0, 0.0679], ["N", 0.1667, 0.3333, 0.0679], ["N", 0.3333, 0.6667, 0.0679], ["N", 0.3333, 0.1667, 0.0679], ["N", 0.5, 0.5, 0.0679], ["N", 0.6667, 0.8333, 0.0679], ["N", 0.5, 0.0, 0.0679], ["N", 0.6667, 0.3333, 0.0679], ["N", 0.8333, 0.6667, 0.0679], ["N", 0.8333, 0.1667, 0.0679], ["Ga", 0.0, 0.5, 0.1089], ["Ga", 0.1667, 0.8333, 0.1089], ["Ga", 0.0, 0.0, 0.1089], ["Ga", 0.1667, 0.3333, 0.1089], ["Ga", 0.3333, 0.6667, 0.1089], ["Ga", 0.3333, 0.1667, 0.1089], ["Ga", 0.5, 0.5, 0.1089], ["Ga", 0.6667, 0.8333, 0.1089], ["Ga", 0.5, 0.0, 0.1089], ["Ga", 0.6667, 0.3333, 0.1089], ["Ga", 0.8333, 0.6667, 0.1089], ["Ga", 0.8333, 0.1667, 0.1089], ["N", 0.1667, 0.6667, 0.1223], ["N", 0.3333, 1.0, 0.1223], ["N", 0.1667, 0.1667, 0.1223], ["N", 0.3333, 0.5, 0.1223], ["N", 0.5, 0.8333, 0.1223], ["N", 0.5, 0.3333, 0.1223], ["N", 0.6667, 0.6667, 0.1223], ["N", 0.8333, 1.0, 0.1223], ["N", 0.6667, 0.1667, 0.1223], ["N", 0.8333, 0.5, 0.1223], ["N", 0.0, 0.8333, 0.1223], ["N", 1.0, 0.3333, 0.1223], ["Ga", 0.1667, 0.6667, 0.1633], ["Ga", 0.3333, 1.0, 0.1633], ["Ga", 0.1667, 0.1667, 0.1633], ["Ga", 0.3333, 0.5, 0.1633], ["Ga", 0.5, 0.8333, 0.1633], ["Ga", 0.5, 0.3333, 0.1633], ["Ga", 0.6667, 0.6667, 0.1633], ["Ga", 0.8333, 1.0, 0.1633], ["Ga", 0.6667, 0.1667, 0.1633], ["Ga", 0.8333, 0.5, 0.1633], ["Ga", 0.0, 0.8333, 0.1633], ["Ga", 1.0, 0.3333, 0.1633], ["N", 0.0, 0.5, 0.1767], ["N", 0.1667, 0.8333, 0.1767], ["N", 0.0, 0.0, 0.1767], ["N", 0.1667, 0.3333, 0.1767], ["N", 0.3333, 0.6667, 0.1767], ["N", 0.3333, 0.1667, 0.1767], ["N", 0.5, 0.5, 0.1767], ["N", 0.6667, 0.8333, 0.1767], ["N", 0.5, 0.0, 0.1767], ["N", 0.6667, 0.3333, 0.1767], ["N", 0.8333, 0.6667, 0.1767], ["N", 0.8333, 0.1667, 0.1767], ["Ga", 0.0, 0.5, 0.2178], ["Ga", 0.1667, 0.8333, 0.2178], ["Ga", 0.0, 0.0, 0.2178], ["Ga", 0.1667, 0.3333, 0.2178], ["Ga", 0.3333, 0.6667, 0.2178], ["Ga", 0.3333, 0.1667, 0.2178], ["Ga", 0.5, 0.5, 0.2178], ["Ga", 0.6667, 0.8333, 0.2178], ["Ga", 0.5, 0.0, 0.2178], ["Ga", 0.6667, 0.3333, 0.2178], ["Ga", 0.8333, 0.6667, 0.2178], ["Ga", 0.8333, 0.1667, 0.2178], ["N", 0.1667, 0.6667, 0.2312], ["N", 0.3333, 1.0, 0.2312], ["N", 0.1667, 0.1667, 0.2312], ["N", 0.3333, 0.5, 0.2312], ["N", 0.5, 0.8333, 0.2312], ["N", 0.5, 0.3333, 0.2312], ["N", 0.6667, 0.6667, 0.2312], ["N", 0.8333, 1.0, 0.2312], ["N", 0.6667, 0.1667, 0.2312], ["N", 0.8333, 0.5, 0.2312], ["N", 0.0, 0.8333, 0.2312], ["N", 1.0, 0.3333, 0.2312], ["H", 0.3333, 1.0, 0.2526], ["H", 0.1667, 0.1667, 0.2526], ["H", 0.3333, 0.5, 0.2526], ["H", 0.5, 0.8333, 0.2526], ["H", 0.6667, 0.6667, 0.2526], ["H", 0.6667, 0.1667, 0.2526], ["H", 0.8333, 0.5, 0.2526], ["H", 0.0, 0.8333, 0.2526], ["H", 1.0, 0.3333, 0.2526], ["N", 0.9895, 0.4832, 0.6324], ["La", 0.786, 0.9875, 0.9231], ["N", 0.1714, 0.8291, 0.6284], ["Ga", 0.4864, 0.2744, 0.7541], ["O", 0.666, 0.0082, 0.87], ["O", 0.6607, 0.3525, 0.627], ["O", 0.5922, 0.4564, 0.8208], ["O", 0.2411, 0.1495, 0.8021], ["Ga", 0.1596, 0.1726, 0.9482], ["O", 0.8156, 0.5217, 0.7451], ["O", 0.1669, 0.8572, 0.7214], ["O", 0.1863, 0.0109, 0.8755], ["Ga", 0.4875, 0.9405, 0.8547], ["O", 0.113, 0.2243, 0.8572], ["Ga", 0.5682, 0.0454, 0.7777], ["La", 0.3706, 0.7723, 0.7203], ["O", 0.9159, 0.6213, 0.8571], ["La", 0.6796, 0.9934, 0.658], ["O", 0.8727, 0.0735, 0.7083], ["O", 0.3172, 0.9069, 0.9119], ["O", 0.9719, 0.0608, 0.7653], ["O", 0.5842, 0.6837, 0.8577], ["O", 0.8335, 0.684, 0.6253], ["O", 0.8362, 0.6358, 0.9598], ["O", 0.4922, 0.0079, 0.9631], ["Ga", 0.8986, 0.4694, 0.8384], ["O", 0.5022, 0.4445, 0.7586], ["Ga", 0.66, 0.4879, 0.9462], ["O", 0.0023, 0.4919, 0.9632], ["O", 0.5743, 0.973, 0.7011], ["O", 0.4689, 0.0895, 0.8634], ["Ga", 0.1129, 0.4185, 0.7551], ["O", 0.8913, 0.2291, 0.9013], ["O", 0.423, 0.3164, 0.8678], ["O", 0.0494, 0.6142, 0.9124], ["O", 0.6843, 0.7564, 0.7998], ["N", 0.3398, 0.1664, 0.6274], ["Ga", 0.8075, 0.4051, 0.6533], ["Ga", 0.1473, 0.952, 0.6921], ["O", 0.0898, 0.8736, 0.7763], ["Ga", 0.1324, 0.9612, 0.8119], ["O", 0.6189, 0.443, 0.911], ["O", 0.7999, 0.1587, 0.9612], ["Ga", 0.163, 0.6604, 0.643], ["La", 0.4739, 0.22, 0.8268], ["La", 0.3949, 0.153, 0.9046], ["O", 0.4968, 0.9954, 0.6278], ["Ga", 0.3364, 0.8535, 0.9456], ["O", 0.4204, 0.6003, 0.7123], ["Ga", 0.4951, 0.3412, 0.6387], ["La", 0.7059, 0.1922, 0.7164], ["O", 0.5261, 0.2623, 0.7164], ["Ga", 0.6722, 0.6783, 0.6394], ["O", 0.6152, 0.6872, 0.6735], ["Ga", 0.2429, 0.9544, 0.7541], ["O", 0.67, 0.8329, 0.9634], ["O", 0.1475, 0.338, 0.7875], ["La", 0.9963, 0.6136, 0.7103], ["Ga", 0.8865, 0.1578, 0.7796], ["O", 0.7593, 0.2348, 0.6707], ["O", 0.7771, 0.776, 0.7389], ["Ga", 0.0122, 0.3219, 0.6435], ["O", 0.9937, 0.8035, 0.6774], ["Ga", 0.0616, 0.2059, 0.7029], ["La", 0.6756, 0.5355, 0.8672], ["Ga", 0.5131, 0.6859, 0.9477], ["O", 0.296, 0.4563, 0.836], ["Ga", 0.733, 0.1959, 0.8811], ["O", 0.5256, 0.964, 0.8143], ["O", 0.2394, 0.8851, 0.8247], ["Ga", 0.2896, 0.3651, 0.8703], ["Ga", 0.3722, 0.2061, 0.694], ["O", 0.619, 0.1642, 0.9125], ["Ga", 0.2556, 0.6022, 0.8369], ["O", 0.7169, 0.0294, 0.7611], ["O", 0.213, 0.6669, 0.6799], ["O", 0.1535, 0.2952, 0.7357], ["O", 0.5555, 0.7643, 0.9135], ["La", 0.4771, 0.557, 0.7997], ["Ga", 0.0022, 0.8238, 0.6398], ["O", 0.1505, 0.5809, 0.7404], ["O", 0.8871, 0.9423, 0.8857], ["Ga", 0.3419, 0.0005, 0.6405], ["O", 0.0647, 0.4625, 0.84], ["O", 0.3077, 0.6599, 0.8005], ["Ga", 0.1695, 0.1903, 0.7684], ["O", 0.9905, 0.0222, 0.9593], ["O", 0.7963, 0.5015, 0.683], ["N", 0.3507, 0.7511, 0.8623], ["O", 0.9098, 0.3148, 0.759], ["O", 0.6734, 0.8305, 0.6236], ["La", 0.6254, 0.5643, 0.7142], ["Ga", 0.8239, 0.9557, 0.739], ["La", 0.3397, 0.5252, 0.668], ["O", 0.3385, 0.0284, 0.6788], ["O", 0.3545, 0.697, 0.9602], ["O", 0.1605, 0.3318, 0.9613], ["O", 0.5191, 0.511, 0.6242], ["Ga", 0.0844, 0.3091, 0.8262], ["O", 0.2905, 0.1421, 0.7471], ["Ga", 0.0054, 0.6444, 0.9469], ["O", 0.1612, 0.8052, 0.9627], ["La", 0.1433, 0.7876, 0.8753], ["La", 0.7718, 0.9126, 0.8383], ["O", 0.1666, 0.2033, 0.9104], ["La", 0.0812, 0.4127, 0.9215], ["Ga", 0.3351, 0.8358, 0.7997], ["O", 0.3064, 0.5019, 0.8949], ["O", 0.5242, 0.5302, 0.9614], ["O", 0.8594, 0.1645, 0.6268], ["O", 0.4537, 0.3737, 0.6742], ["Ga", 0.4512, 0.679, 0.8822], ["O", 0.74, 0.321, 0.8545], ["N", 0.6111, 0.2336, 0.7744], ["Ga", 0.0679, 0.0751, 0.8813], ["O", 0.8987, 0.1682, 0.8172], ["O", 0.9556, 0.8844, 0.8243], ["Ga", 0.1737, 0.1626, 0.6435], ["O", 0.3125, 0.6491, 0.6272], ["La", 0.853, 0.7107, 0.785], ["Ga", 0.7952, 0.3932, 0.7725], ["O", 0.8815, 0.5077, 0.8016], ["N", 0.1741, 0.3217, 0.6296], ["O", 0.6511, 0.3312, 0.9643], ["N", 0.1713, 0.1346, 0.6852], ["O", 0.314, 0.1634, 0.9594], ["O", 0.0669, 0.3462, 0.6812], ["N", 0.3872, 0.9193, 0.7635], ["Ga", 0.6525, 0.1762, 0.9492], ["O", 0.0235, 0.9945, 0.6272]]}, "definitions": "The barrier for holes is the channel's valence edge less the insulator's, and that for electrons is the insulator's conduction edge less the channel's. By our own rule, the glass's valence edge passes over one filled level for every 20 anions, which in oxides usually puts it 0.2 to 0.7 eV under the highest, and with nitrogen can put it further. Its conduction edge passes over up to as many empty levels that are spread over fewer than ten atoms.", "run_times": ["r²SCAN and HSE06 on the channel's crystal (4 atoms): 11 s on 16 vCPUs (Intel Xeon).", "melt, quench and vibrations of the glass with PET-MAD, 6 runs (114 atoms): 2,826 to 3,160 s each on 4 vCPUs (AMD EPYC).", "r²SCAN relaxation of the glass in the DFT code, 6 runs (114 atoms): 248 to 647 s each on 16 vCPUs (AMD EPYC, Intel Xeon).", "levels of the glass in the DFT code, once with HSE06 and twice with dielectric-dependent PBE0, 6 runs (114 atoms): 462 to 918 s each on 16 vCPUs (AMD EPYC, Intel Xeon).", "melt and quench of the insulator on the channel with PET-MAD, 10 runs (298 atoms): 1,394 to 3,611 s each on 16 vCPUs (AMD EPYC).", "r²SCAN relaxation of the stack in the DFT code, 10 runs (388 atoms): 368 to 933 s each on 16 vCPUs (AMD EPYC, Intel Xeon)."]}